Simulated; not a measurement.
{"formula": "NaFePO4", "space_group": "Pnma", "property": "orbital make-up of the electronic states", "method": {"name": "r²SCAN+U (U = 2.5 eV on Fe), with Löwdin's projections of the states", "program": "our DFT code", "known_error": "In our tests on eleven compounds of Cr to Ni, VASP's U, which acts on other orbitals than our DFT code's, gave the d states 1 to 9 points more of the valence edge, in one made the lowest empty state another band's, and moved the d states' centre up by up to 0.4 eV and the anion's p down by up to 0.6 in the five where those were compared, while another choice of orbitals often changes a share by 10 to 60% of itself."}, "notes": ["Our DFT code projects the states on free atoms' orbitals, made orthogonal by Löwdin's method, and our own script averages over energy, so counts and shares are approximate.", "A shell's centre is the mean energy of the middle 80% of its filled states, over all its element's atoms, and its marks are the means around their 10% and 90% points. Its count includes its share of the bonds, so a formally empty shell has one too.", "What a shell has below the lowest energy that is counted, as in the 2s bands of N, O and F, is left out, so its count can be short.", "Energies are from the valence-band top, and states are counted down to −12 eV. A shell may have gaps between its marks, so its centre is a mean and needn't be a level. Weight in a distant band can pull a mark far out, and the centre too.", "The U lowers the filled states of the shell that it acts on and raises the empty ones, so these figures depend on its size.", "The shares of the highest filled and the lowest empty state are means over any states that are degenerate with them. Those within 0.3 eV can differ, since a flatter band nearby can outweigh that state.", "The rest of the states lies in shells that aren't named, such as most elements' outer s, or in no orbital, as between the atoms. Most metals' empty p shells aren't projected on, so their neighbours' counts and shares take in part of that weight.", "The remaining notes are on the crystal's structure and ground state.", "In our tests on oxides, the gap in r²SCAN with a U missed measured ones by 0.5 eV on average, and was about as often too wide as too narrow.", "r²SCAN+U can choose the wrong magnetic order, or give one to a crystal that really has none."], "caution": "The crystal's structure or ground state is in some doubt; see the notes after the results.", "values": {"filled_shells": {"Fe 3d": {"electrons_per_atom": 6.2, "centre_eV": -3.25, "lower_mark_eV": -6.0, "upper_mark_eV": -0.3}, "P 3p": {"electrons_per_atom": 1.1, "centre_eV": -6.31, "lower_mark_eV": -7.0, "upper_mark_eV": -3.8}, "O 2p": {"electrons_per_atom": 5.1, "centre_eV": -3.99, "lower_mark_eV": -7.2, "upper_mark_eV": -1.6}}, "shares_within_0.3_eV_of_the_valence_band_top_percent": {"Fe 3d": 89, "O 2p": 8, "the rest": 3}, "shares_within_0.3_eV_of_the_conduction_band_bottom_percent": {"Fe 3d": 90, "O 2p": 5, "P 3p": 1, "the rest": 5}, "shares_of_the_highest_filled_state_percent": {"Fe 3d": 89, "O 2p": 9, "the rest": 3}, "shares_of_the_lowest_empty_state_percent": {"Fe 3d": 92, "O 2p": 4, "P 3p": 1, "the rest": 3}}, "structure": {"cell": {"a": 10.137, "b": 6.267, "c": 5.112}, "sites": [["Na", "4a", 0, 0, 0], ["Fe", "4c", 0.1584, 0.25, 0.4927], ["P", "4c", 0.3151, 0.25, 0.9861], ["O", "4c", 0.1675, 0.25, 0.8993], ["O", "4c", 0.3305, 0.25, 0.2861], ["O", "8d", 0.1171, 0.5499, 0.3741]], "relaxed_in": "r²SCAN+U (U = 2.5 eV on Fe)", "starting_structure": "a calculated one from the Materials Project"}, "ground_state": {"method": "r²SCAN+U", "program": "our DFT code", "energy_above_hull_meV_per_atom": 45, "magnetic_order": "antiferromagnetic"}, "notes_on_the_results": {"notes": ["The remaining notes are on the crystal's structure and ground state.", "The crystal lies 45 meV per atom above another structure of this formula, a measured one (COD 4001804) in space group Pnma too but with its atoms arranged differently.", "The electrons with a U may settle in several states, and this is the lowest that a search found in this cell."]}, "run_times": {"this_property": ["Our DFT code, r²SCAN+U single point with density of states (56 atoms, 48 k-points, 294-point k-mesh for the density of states, spin-polarised): 4.8 min on 16 vCPUs (AMD EPYC)."]}}